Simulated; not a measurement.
{"formula": "HfNbFe2", "space_group": "Fm-3m", "property": "orbital make-up of the electronic states", "method": {"name": "r²SCAN, with Löwdin's projections of the states", "program": "our DFT code", "known_error": "In our tests on 61 crystals, our DFT code and VASP agreed within 0.05 eV on a centre and 1 point on a share nine times in ten, but another choice of orbitals often changes a share by 10 to 60% of itself, and typically moves a centre by 0.1 eV, or by 0.3 for an early metal's d and 0.7 for a metal's p."}, "notes": ["Our DFT code projects the states on free atoms' orbitals, made orthogonal by Löwdin's method, and our own script averages over energy, so counts and shares are approximate.", "A shell's centre is the mean energy of the middle 80% of its filled states, over all its element's atoms, and its marks are the means around their 10% and 90% points. Its count includes its share of the bonds, so a formally empty shell has one too.", "Energies are from the Fermi level, and states are counted down to −12 eV, or −17 for Hf 5d and Nb 4d. A shell may have gaps between its marks, so its centre is a mean and needn't be a level. Weight in a distant band can pull a mark far out, and the centre too.", "Densities of states are of both spins, and are converged to about 5%, except beside narrow peaks and in dips. Those at the Fermi level are averaged over about 0.1 eV, so beside a steep edge they take in its tail.", "The rest of the states lies in shells that aren't named, such as most elements' outer s, or in no orbital, as between the atoms. Most metals' empty p shells aren't projected on, so their neighbours' counts and shares take in part of that weight.", "These states are calculated without spin–orbit coupling, which would split Hf 5d.", "The remaining notes are on the crystal's structure and ground state.", "r²SCAN puts the magnetic metals Cr, Fe and Co too low in energy beside many of their compounds, so one that has been made can seem unstable, most of all where that element is among its competing phases.", "r²SCAN can give a metal moments that are too large, or that the real one lacks, and can choose the wrong order."], "caution": "The crystal's structure or ground state is in some doubt; see the notes after the results.", "values": {"filled_shells": {"Hf 5d": {"electrons_per_atom": 3.1, "centre_eV": -2.59, "lower_mark_eV": -4.4, "upper_mark_eV": -0.9}, "Nb 4d": {"electrons_per_atom": 4.3, "centre_eV": -2.56, "lower_mark_eV": -4.4, "upper_mark_eV": -0.9}, "Fe 3d": {"electrons_per_atom": 6.9, "centre_eV": -2.02, "lower_mark_eV": -3.6, "upper_mark_eV": -0.8}}, "states_at_the_fermi_level_per_eV_per_atom": 0.65, "mean_states_per_eV_per_atom_in_ranges_from_the_fermi_level": {"−1.5 to 0 eV": 1.1, "−0.3 to 0 eV": 0.52, "0 to 0.3 eV": 0.84, "0 to 1.5 eV": 0.8}, "shares_at_the_fermi_level_percent": {"Fe 3d": 40, "Nb 4d": 26, "Hf 5d": 19, "the rest": 15}, "states_at_the_fermi_level_per_eV_per_atom_of_its_element": {"Hf 5d": 0.49, "Nb 4d": 0.67, "Fe 3d": 0.52}}, "structure": {"cell": {"a": 6.218}, "sites": [["Hf", "4a", 0, 0, 0], ["Nb", "4b", 0.5, 0.5, 0.5], ["Fe", "8c", 0.25, 0.25, 0.25]], "relaxed_in": "r²SCAN", "starting_structure": "a calculated one from the Alexandria database"}, "ground_state": {"method": "r²SCAN", "program": "our DFT code", "energy_above_hull_meV_per_atom": 161, "magnetic_order": "antiferromagnetic"}, "notes_on_the_results": {"notes": ["Within 1.5 eV of the Fermi level the density of states, per eV and atom and averaged over about 0.1 eV, is highest (2.16) at the lower end of that range. Within 1.5 eV of the Fermi level it is lowest (0.46) at −0.30 eV.", "The remaining notes are on the crystal's structure and ground state.", "In its magnetic order, a distortion strains the crystal by up to 1.5%, which is averaged out in the structure that is given."]}, "run_times": {"this_property": ["Our DFT code, r²SCAN single point with density of states (8 atoms, 384 k-points, 2,475-point k-mesh for the density of states, spin-polarised): 45 s on 16 vCPUs (Intel Xeon)."]}}